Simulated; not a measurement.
{"formula": "LiCaPuO5", "space_group": "C2/c", "property": "refractive index and optical absorption", "method": {"name": "r²SCAN by independent particles, moved to HSE06's gap, without excitons, local fields, phonons or spin–orbit coupling", "program": "dft", "known_error": "We have no test on magnets, and in our tests on 54 other crystals with direct gaps over 1.2 eV, it missed the refractive index measured below the gap by 3% on average."}, "notes": ["In a magnet one shift for all transitions is crude, and those within an ion's own shell, which colour many such crystals, are missing. With Pu, spin–orbit coupling could lower the edge by anything from almost nothing to about 1.2 eV, and no value from this spectrum is corrected for that. If p, d or f levels of Pu form a band edge, spin–orbit coupling mixes them, which can brighten a weak or forbidden transition, though not one that parity forbids, and can shrink the spread between polarisations. r²SCAN misplaces the f levels of Pu, so the transitions from or to them are unreliable.", "Spin–orbit coupling, which is left out, splits a partly filled f shell, and may change the gap and this spectrum markedly.", "The onsets share the error of HSE06's gap. We have no test on such magnets, and in our tests on four magnetic dioxides of actinides HSE06 missed the measured gap by 0.3 eV on average.", "Coordinates of k are in the reciprocal axes of the conventional cell.", "The remaining notes are on the crystal's structure and ground state.", "A partly filled 5f shell has several states in r²SCAN, and a calculation can end in one that is up to 0.1 eV per atom above the lowest, with another gap and another ranking of the magnetic orders.", "r²SCAN puts the filled 5f levels of plutonium too high and the empty ones too low, so the real gap may be much wider than r²SCAN's, as it was by 1.5 to 2 eV in our tests of three dioxides.", "With spin–orbit coupling a gap in r²SCAN is usually too narrow, so it needn't be nearer the real one than the gap without.", "r²SCAN can choose the wrong magnetic order, or give one to a crystal that really has none."], "caution": "The crystal's structure or ground state is in some doubt; see the notes after the results.", "values": {"refractive_index_at_long_wavelengths": 2.1, "electronic_permittivity": 4.39, "refractive_index_at_589_nm": 2.2, "refractive_index_at_589_nm_by_polarisation": {"along b": 2.19, "at 53° from c": 2.19, "at 29° from a": 2.22}, "birefringence_at_long_wavelengths": 0.072, "birefringence_at_589_nm": 0.031, "abbe_number": 13, "onset_of_direct_absorption_at_1_per_μm_eV": 3.3, "onset_above_band_gap_eV": 0.21, "onset_of_direct_absorption_at_10_per_μm_eV": 3.52, "direct_absorption_at_589_nm_per_μm": 0, "efficiency_of_an_ideal_solar_cell_0.5_μm_thick_by_direct_absorption_percent": 2.2}, "structure": {"cell": {"a": 6.733, "b": 9.196, "c": 7.833, "beta": 114.55}, "sites": [["Li", "4e", 0, 0.0572, 0.25], ["Ca", "4e", 0, 0.4189, 0.25], ["Pu", "4c", 0.25, 0.25, 0], ["O", "4e", 0, 0.6664, 0.25], ["O", "8f", 0.0339, 0.203, 0.087], ["O", "8f", 0.2477, 0.445, 0.0991]], "relaxed_in": "r²SCAN", "starting_structure": "a calculated one from the Alexandria database"}, "ground_state": {"method": "r²SCAN", "program": "dft", "energy_above_hull_meV_per_atom": 23, "magnetic_order": "antiferromagnetic"}, "notes_on_the_results": {"notes": ["Every transition is moved up by 1.37 eV, which makes the least direct gap 3.14 eV, as in HSE06. The band gap in HSE06 is 3.08 eV, and without phonons nothing is absorbed between the two.", "The transition across r²SCAN's least direct gap, at the zone-boundary point k = (0, 1, 0), is forbidden or nearly so: its Kane energy 2|p|²/m is under 0.01 eV. No transition at that point up to 3.0 eV higher has a mean Kane energy of 1 eV.", "Some polarisation reaches 1 per μm at 3.27 eV, and at 3.37 eV all of them do, a spread of 0.10 eV. The first polarisation lies at 51° from a and the last at 32° from a, 83° apart.", "Up to 10 eV, the mean ε₂, smoothed by 0.1 eV, has peaks of 4.7 at 4.4 eV, 5.5 at 7.4 eV and 3.4 at 9.0 eV.", "Sunlight (AM1.5G) offers 1.4 mA/cm² above the band gap of 3.08 eV, of which a film 500 nm thick on a mirror, with no reflection at its front, absorbs 0.9 by direct transitions. With only the radiative loss of a perfect absorber with that gap, a film's efficiency would be 2.2%.", "The remaining notes are on the crystal's structure and ground state.", "The ground state's moments on plutonium are the spins alone, without the orbital moments that spin–orbit coupling brings. The real moments on plutonium, and their order, may be quite different, or they may vanish."]}, "run_times": {"this_property": ["HSE06 single point with band energies, 2 runs (16 atoms, 45 k-points, spin-polarised): 5.5 min (bands at 7 k-points) and 8.1 min (bands at 5 k-points) on 16 vCPUs (Intel Xeon).", "PBEsol+U single point, 2 runs (16 atoms, 12 k-points, spin-polarised): 19 s each on 4 vCPUs (Intel Xeon).", "PBEsol+U search for the lowest filling of the orbitals (16 atoms, 12 k-points, spin-polarised, light settings): 14 s on 4 vCPUs (Intel Xeon).", "r²SCAN single point with independent-particle optics, 2 runs (16 atoms, 180 k-points, spin-polarised): 1.8 min (1 k-point for the optics, 58 empty bands) and 13 min (82 empty bands, k·p interpolation between the k-points) on 16 vCPUs (Intel Xeon).", "Together these used 7.5 vCPU-hours."]}}